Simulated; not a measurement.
{"formula": "Sn2SiS4", "space_group": "P2_1/m", "property": "relaxed structure and formation energy", "method": {"name": "r²SCAN+rVV10", "program": "dft", "known_error": "On crystals of molecules or chains in our tests, it missed measured formation enthalpies by 0.07 eV per atom and volumes by 3% on average. Its competing phases and elements may have used any of our builds. Put on one zero, their energies agreed within 0.13 meV per atom in nine of ten, but about one magnetic run in fifty ended in another state."}, "notes": ["A learned potential took the relaxation's first steps, and DFT finished it. No distortion of lower symmetry was looked for, except any that an order of spins or orbitals brings, so the crystal may be unstable against one.", "The values with spin–orbit coupling rest on a further run, with no atom moved. All the others leave it out.", "The hull is built from a list of measured and predicted phases of these elements, in the same method. Most of those were relaxed by a learned potential and then loosely by DFT, which in a few left the potential's cell as it was.", "A label such as Sn1 counts that element's sites, in the structure's order.", "The formation energy is relative to grey Sn, diamond Si and orthorhombic S₈.", "The gap in r²SCAN+rVV10 is typically 20 to 30% too narrow, by our tests."], "structure": {"cell": {"a": 6.469, "b": 6.467, "c": 8.482, "beta": 107.96}, "sites": [["Sn", "2e", 0.2197, 0.25, 0.4392], ["Sn", "2e", 0.2707, 0.25, 0.9376], ["Si", "2e", 0.6928, 0.25, 0.2803], ["S", "2e", 0.86, 0.25, 0.539], ["S", "2e", 0.9292, 0.25, 0.1537], ["S", "4f", 0.4761, 0.502, 0.2056]], "relaxed_in": "r²SCAN+rVV10", "before_relaxation": {"source": "a calculated one from the Alexandria database", "space_group": "P2_1/m", "cell": {"a": 6.711, "b": 6.535, "c": 8.529, "beta": 107.52}, "sites": [["Sn", "2e", 0.2104, 0.25, 0.4384], ["Sn", "2e", 0.2816, 0.25, 0.9454], ["Si", "2e", 0.7006, 0.25, 0.2821], ["S", "2e", 0.8632, 0.25, 0.5397], ["S", "2e", 0.9267, 0.25, 0.1518], ["S", "4f", 0.4906, 0.5016, 0.2123]]}}, "values": {"formation_energy_eV_per_atom": -0.595, "energy_above_hull_meV_per_atom": 30, "cohesive_energy_eV_per_atom": 4.03, "band_gap_eV": 1.6, "gap_is_direct": false, "least_direct_gap_eV": 2.02, "density_g_per_cm3": 3.87, "volume_Å3_per_atom": 24.11, "magnetic_order": "none", "formation_energy_with_spin_orbit_eV_per_atom": -0.588, "band_gap_with_spin_orbit_eV": 1.58, "least_direct_gap_with_spin_orbit_eV": 2.0, "dimensions_of_bonding": 1, "is_polar": false, "nearest_neighbours_Å": {"Si–S": 2.12, "Sn–S": 2.57}, "neighbours": {"Sn1": "8 S (2 at 2.57 to 2.71 and 6 at 3.29 to 3.44 Å, the nearest two 81° apart) and 1 Si at 3.26 Å [1 more S at 3.96 Å]", "Sn2": "5 S (2 at 2.78, 2 at 2.82 and 1 at 3.28 Å) [2 more S at 3.48 Å]", "Si": "4 S (3 at 2.12 and 1 at 2.13 Å) [SiS₄ tetrahedron, angles 101 to 113°]", "S1": "1 Si at 2.13 Å and 3 Sn (1 at 2.71 and 2 at 3.29 Å)", "S2": "1 Si at 2.12 Å and 2 Sn at 2.57 and 3.28 Å", "S3": "1 Si at 2.12 Å and 2 Sn at 2.78 and 2.82 Å"}, "lowest_mixture_of_other_formulas": [{"formula": "SnSiS3", "space_group": "P2_1/c", "share_of_atoms": 0.714, "formation_energy_eV_per_atom": -0.666, "structure_is_by_analogy": true}, {"formula": "SnS", "space_group": "Pnma", "share_of_atoms": 0.286, "formation_energy_eV_per_atom": -0.522, "structure_is_from": "the Materials Project"}], "energy_above_that_mixture_meV_per_atom": 30}, "measured": ["Measured on SiSn2S4 (monoclinic, P21/c): band gap 2.0 eV.", "Measured on SiSn2S4 (monoclinic, P21/c): density 3.869 g/cm³ (X-ray density)."], "notes_on_the_results": {"notes": ["Through its 8 S, Sn1 shares a face with 1 Sn, edges with 5 Sn and 4 Si, and corners with 6 Sn. Through its 5 S, Sn2 shares a face with 1 Sn, edges with 3 Sn and 1 Si, and corners with 4 Sn (Sn–S–Sn 170 to 171°) and 3 Si. Through its 4 S, Si shares edges with 5 Sn, and corners with 3 Sn.", "The strongest bonds, judged by their lengths, form chains, and the shortest contact between those is Sn–S at 3.28 Å.", "Another structure of this formula, one built by analogy with a form of Pb₂SiSe₄, in space group P2_1/c, lies 26 meV per atom below the crystal. That structure has a formation energy of −0.621 eV per atom and 25.2 Å³ per atom, and is listed with 28 atoms in its primitive cell. On its own mesh of k-points, that structure's gap is 2.1 eV in r²SCAN+rVV10.", "No moments survive from a start with parallel spins.", "The band gap is indirect, from a point near k = (0.5, 0.17, 0) to the zone-boundary point k = (0.5, 0, −0.5). The least direct gap lies at a point near k = (0.28, 0, −0.28). Here k is in the reciprocal axes of the conventional cell."]}, "run_times": {"relaxation_and_ground_state": ["The learned potential PET-MAD, first guess at the structure, which DFT may not use (14 atoms): 11 s on 4 vCPUs (Intel Xeon).", "r²SCAN+rVV10 single point, 2 runs (14 atoms): 8 s (3×3×3 k-mesh) and 18 s (24 k-points, spin-polarised) on 4 vCPUs.", "r²SCAN+rVV10 relaxation, 2 runs (14 atoms): 10 s (120 k-points, 2 steps) and 18 s (24 k-points, 9 steps) on 16 vCPUs (AMD EPYC).", "r²SCAN+rVV10 single point with band energies, 3 runs (14 atoms, 30 k-points): from 9 s (bands at 76 k-points) to 10 s (bands at 39 k-points) on 16 vCPUs (AMD EPYC), summing to 29 s.", "r²SCAN+rVV10 single point with band energies (14 atoms, 30 k-points, bands at 9 k-points): 10 s on 4 vCPUs (Intel Xeon).", "r²SCAN+rVV10+SOC single point with band energies (14 atoms, 3×3×3 k-mesh, bands at 16 k-points): 11 s on 16 vCPUs (AMD EPYC).", "Together these used 21 vCPU-minutes."]}}